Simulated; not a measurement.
{"formula": "YSc5N6", "space_group": "C2/m", "property": "vacancy", "of": {"defect": "N vacancy", "site": ["N", "4i", 0.2582, 0, 0.7446], "charge": 0}, "method": {"name": "r²SCAN supercell, relaxed in a fixed cell", "program": "dft", "known_error": "In 25 pure metals the vacancy's energy was 0.3 eV from the measured one on average and up to 1.1 eV off, and five vacancies other than O's in compounds with a gap were 0.2 to 1.1 eV too low; no alloy or metallic compound was checked, and of magnetic compounds only two oxides, whose O vacancies were 0.3 and 0.9 eV too high."}, "notes": ["It is in a supercell of 96 atoms that repeats every 11.2 Å.", "In the compound the chemical potential of N is at most its element's, and wherever it is lower, the vacancy costs less by as much.", "This functional tends to spread electrons that may really be localised, with a distortion and a deep level, and no starting structure was made to localise a single one.", "Only the neutral defect was calculated, though in a crystal with a gap a charged one may cost less.", "An element's sites are numbered in the order in which the structure lists them."], "caution": "Some of these results are doubtful; see the notes after them.", "values": {"formation_energy_with_its_atom_put_in_its_element_eV": 2.92, "the_same_with_no_atom_moved_eV": 3.89, "element_as": "N₂ molecules", "change_of_net_moment_muB": null}, "structure": {"cell": {"a": 5.6, "b": 9.701, "c": 5.595, "beta": 109.46}, "sites": [["Y", "2a", 0, 0, 0], ["Sc", "2d", 0, 0.5, 0.5], ["Sc", "4g", 0, 0.3337, 0], ["Sc", "4h", 0, 0.1689, 0.5], ["N", "4i", 0.2582, 0, 0.7446], ["N", "8j", 0.2434, 0.3284, 0.7453]], "relaxed_in": "r²SCAN", "starting_structure": "a calculated one from the Alexandria database"}, "ground_state": {"method": "r²SCAN", "program": "dft", "energy_above_hull_meV_per_atom": 39, "magnetic_order": "none"}, "notes_on_the_results": {"notes": ["Of the sites that DFT relaxed, the cheapest is N1.", "Relaxing moves the nearest atoms: 5 Sc by 0.10 Å outwards on average; 1 Y by 0.03 Å outwards.", "It has no moment in this cell, where both spins share an odd number of electrons equally, though a lone vacancy would have at least one unpaired. The crystal's gap in r²SCAN is 0.38 eV, and the vacancy leaves 3.0 electrons in the conduction band or near it. Electrons or holes crowd the band of so small a cell, and an estimate of that, 0.65 eV, has been taken off the energy. Even so, the vacancy's energy can lie 0.5 eV from a lone one's.", "A learned potential (PET-OMat) gave DFT its first guesses, and found no other low minimum by pushing the atoms around this vacancy. Also relaxed: N2, 0.06 eV higher (its largest move is Sc's 0.11 Å and its highest filled level lies about 0.7 eV above the valence band).", "The remaining notes are on the crystal's structure and ground state.", "In r²SCAN, a gap as narrow as this crystal's is often half the real one, or less."]}, "run_times": {"this_property": ["The learned potential PET-OMat, relaxations of a supercell with a vacancy (95 atoms, 2 defect positions): 30 s on 16 vCPUs (AMD EPYC).", "r²SCAN relaxation in a fixed cell, 3 runs (8 k-points): from 22 s (95 atoms, 5 steps) to 72 s (96 atoms, 4 steps) on 16 vCPUs, summing to 2.0 min.", "r²SCAN single point, 2 runs (95 atoms, 8 k-points, spin-polarised): 5 s each on one H100 GPU.", "r²SCAN single point, 5 runs: from 4 s (12 atoms, 64 k-points) to 15 min (95 atoms, 36 k-points) on 4 vCPUs, summing to 20 min.", "r²SCAN single point, 2 runs (95 atoms): 57 s (8 k-points, spin-polarised) and 1.8 min (36 k-points) on 16 vCPUs (AMD EPYC).", "Together these used 2.8 vCPU-hours and 10 s of an H100.", "Its runs, timed or not, include those on the perfect crystal, but not any shared ones behind its element's energy."]}}